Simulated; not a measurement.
{"formula": "C3H18N3Na3O9S3", "space_group": "R-3", "property": "electric field gradients and quadrupole couplings", "method": {"name": "r²SCAN+rVV10", "program": "dft", "known_error": "In our tests on 74 crystals, 83 quadrupole couplings of various elements lay typically 10% from the measured ones, and within 25% four times in five, though small ones can be far off."}, "notes": ["The gradients are for atoms at rest. Vzz is the tensor's principal value of largest size. A coupling is the size of eQVzz/h, for the isotope's tabulated quadrupole moment Q (Stone, IAEA, INDC(NDS)-0833, 2021). A site's number counts its element's sites in the structure's order.", "Our tests had no ²H, and no ¹⁴N in a molecule. Where water or a CH₃, NH₃ or NH₄ group turns, a measured coupling is an average, and can be far smaller.", "The remaining notes are on the crystal's structure and ground state.", "The gap in r²SCAN+rVV10 is typically 20 to 30% too narrow, by our tests."], "caution": "Some of these results are doubtful; see the notes after them.", "values": {"sites": {"Na": {"Vzz_1e21_V_per_m2": 0.55, "asymmetry": 0.76, "Vzz_axis": "at 73° to its shortest bond (to O)", "isotope": "23Na", "quadrupole_coupling_size_MHz": 1.37, "highest_NQR_line_MHz": 0.75}, "C": {"Vzz_1e21_V_per_m2": 3.13, "asymmetry": 0.21}, "O1": {"Vzz_1e21_V_per_m2": -13.8, "asymmetry": 0.8, "isotope": "17O", "quadrupole_coupling_size_MHz": 8.54, "highest_NQR_line_MHz": 2.33}, "O2": {"Vzz_1e21_V_per_m2": -13.3, "asymmetry": 0.83, "isotope": "17O", "quadrupole_coupling_size_MHz": 8.26, "highest_NQR_line_MHz": 2.24}, "O3": {"Vzz_1e21_V_per_m2": -14.1, "asymmetry": 0.82, "isotope": "17O", "quadrupole_coupling_size_MHz": 8.71, "highest_NQR_line_MHz": 2.37}, "N": {"Vzz_1e21_V_per_m2": -6.41, "asymmetry": 0.53, "isotope": "14N", "quadrupole_coupling_size_MHz": 3.17, "highest_NQR_line_MHz": 2.8}, "H1": {"Vzz_1e21_V_per_m2": 3.79, "asymmetry": 0.11, "isotope": "2H", "quadrupole_coupling_size_MHz": 0.262, "highest_NQR_line_MHz": 0.204}, "H2": {"Vzz_1e21_V_per_m2": 3.35, "asymmetry": 0.13, "isotope": "2H", "quadrupole_coupling_size_MHz": 0.231, "highest_NQR_line_MHz": 0.181}, "H3": {"Vzz_1e21_V_per_m2": 3.51, "asymmetry": 0.14, "isotope": "2H", "quadrupole_coupling_size_MHz": 0.242, "highest_NQR_line_MHz": 0.19}, "H4": {"Vzz_1e21_V_per_m2": 3.24, "asymmetry": 0.13, "isotope": "2H", "quadrupole_coupling_size_MHz": 0.224, "highest_NQR_line_MHz": 0.175}, "H5": {"Vzz_1e21_V_per_m2": 3.79, "asymmetry": 0.12, "isotope": "2H", "quadrupole_coupling_size_MHz": 0.262, "highest_NQR_line_MHz": 0.204}, "H6": {"Vzz_1e21_V_per_m2": 3.86, "asymmetry": 0.12, "isotope": "2H", "quadrupole_coupling_size_MHz": 0.267, "highest_NQR_line_MHz": 0.208}, "S": {"Vzz_1e21_V_per_m2": 20.2, "asymmetry": 0.69, "isotope": "33S", "quadrupole_coupling_size_MHz": 33.9, "highest_NQR_line_MHz": 18.3}}}, "structure": {"cell": {"a": 17.378, "c": 9.458}, "sites": [["Na", "18f", 0.0316, 0.4244, 0.4302], ["C", "18f", 0.0385, 0.9501, 0.2619], ["O", "18f", 0.0124, 0.7087, 0.6883], ["O", "18f", 0.0816, 0.5394, 0.254], ["O", "18f", 0.0918, 0.5546, 0.5806], ["N", "18f", 0.0394, 0.9487, 0.737], ["H", "18f", 0.0318, 0.2747, 0.2866], ["H", "18f", 0.0385, 0.609, 0.3075], ["H", "18f", 0.0786, 0.8929, 0.8616], ["H", "18f", 0.0929, 0.9001, 0.6321], ["H", "18f", 0.0937, 0.5438, 0.1527], ["H", "18f", 0.1081, 0.557, 0.6796], ["S", "18f", 0.0874, 0.8849, 0.2542]], "relaxed_in": "r²SCAN+rVV10", "starting_structure": "a calculated one from the Materials Project"}, "ground_state": {"method": "r²SCAN+rVV10", "program": "dft", "energy_above_hull_meV_per_atom": 56, "magnetic_order": "none"}, "notes_on_the_results": {"notes": ["Where the asymmetry is near 1, Vzz's sign and axis say little."]}, "run_times": {"this_property": ["r²SCAN+rVV10 single point with electric field gradients (78 atoms, 4×4×4 k-mesh): 27 s on 16 vCPUs (AMD EPYC)."]}}